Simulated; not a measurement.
{"formula": "SrCu2Ga", "space_group": "Pmmn", "property": "optical response and colour of a metal", "method": {"name": "r²SCAN", "program": "dft", "known_error": "In our tests on 21 metals, its reflectance near 633 nm missed the measured one by 4 percentage points in the median, but by 19 to 28 in copper, TiN and AuAl₂, and in an earlier test by 38 in VN."}, "notes": ["The spectrum is that of independent particles, without local fields or spin–orbit coupling. The free electrons' damping isn't calculated, but taken as 0.1 eV. The transitions between bands are smeared by 0.1 eV, and their lifetimes, which would smooth peaks and dips, are left out.", "A reflectance is a flat surface's at normal incidence, and the colour is that of its mirror reflection in daylight. They and ε are means over polarisations. The film is free-standing and has that mean ε, and the sunlight is AM1.5G. The sphere is far smaller than the wavelength, and a value for a range is a mean over photon energy.", "r²SCAN puts the filled d bands of Cu too high, so any transitions from them begin too low, in a true metal by some tenths of an eV.", "The lowest plasmon is taken as the first energy at which ε₁ rises through zero with an ε₂ under 2, or under 5 if that zero is sharp. The strongest peak of energy loss can lie far higher."], "values": {"unscreened_plasma_energy_of_free_electrons_eV": 4.7, "least_unscreened_plasma_energy_over_polarisations_eV": 1.93, "polarisation_of_plasmon_and_onset": "along a", "lowest_plasmon_eV": 3.27, "interband_onset_eV": null, "width_of_clear_window_above_plasmon_eV": 0.0, "reflectance_percent": {"450 nm": 57, "550 nm": 67, "633 nm": 71, "650 nm": 72}, "permittivity_at_633_nm": {"ε1": -10, "ε2": 12}, "interband_ε2": {"0.5 eV": 51, "0.75 eV": 42, "1 eV": 24, "1.25 eV": 15, "1.5 eV": 20, "2 eV": 11, "3 eV": 4.3, "5 eV": 5.5}, "plasmonic_quality_−ε1/ε2_at_633_nm": 0.88, "colour_CIELAB": {"L*": 86, "a*": 0, "b*": 9, "C*": 9}, "sunlight_absorbed_by_an_opaque_piece_percent": 33, "daylight_through_a_10_nm_film_percent": 41, "width_of_hyperbolic_range_eV": 0.21, "absorption_of_a_small_sphere_in_water_um2_per_um3": {"400 to 700 nm": 37, "700 to 1350 nm": 3.6}, "mean_interband_ε2_from_800_to_2500_nm": 29}, "structure": {"origin_choice": 2, "cell": {"a": 4.243, "b": 6.664, "c": 5.828}, "sites": [["Sr", "2a", 0.25, 0.25, 0.1137], ["Cu", "4e", 0.25, 0.0599, 0.5927], ["Ga", "2b", 0.25, 0.75, 0.3525]], "relaxed_in": "r²SCAN", "starting_structure": "a calculated one from the Alexandria database"}, "ground_state": {"method": "r²SCAN", "program": "dft", "energy_above_hull_meV_per_atom": 16, "magnetic_order": "none"}, "notes_on_the_results": {"notes": ["The free electrons' plasma energy is 4.70 eV (5.7 along a, 5.5 along b and 1.9 along c). The plasmon is given for light polarised along a, where the crystal conducts best. With the transitions between bands, the lowest plasmon lies at 3.27 eV, where that polarisation's ε₁ rises through zero and ε₂, with the free electrons' part, is 3.4. With such a loss a zero counts only if its width is under a fifth of its energy, and this one's width is 0.58 eV. By axis, the lowest plasmons are: 3.27 eV along a, 3.33 eV along b and none under 8 eV (a zero at 0.38 eV is too damped) along c.", "Up to 8 eV, the mean ε₂ of the transitions between bands has local peaks of 7.0 at 4.1 eV and 3.5 at 6.5 eV. For light polarised along a, the ε₂ of the transitions between bands is already over 1 at 0.3 eV, the lowest energy that is looked at, so no onset is given. It is over 1 at the plasmon, so no clear window, in which it would stay under 1, opens there.", "At 633 nm, by axis, ε is −15 + 7.6i along a, −12 + 7.6i along b and −3.7 + 20i along c. Depending on the polarisation, it reflects 81% along a, 76% along b and 57% along c, a contrast of 24 points.", "Between 0.5 and 5 eV, a small sphere of it in water absorbs with its most prominent peak at 3.02 eV, where its cross-section for each volume is 77 μm² per μm³ and ε is −2.7 + 3.2i for the polarisation that absorbs most. By 5 eV that cross-section has risen further, to 94. The sphere's plasmon needs ε₁ near −3.5 and a small ε₂.", "From 1.18 eV to 1.39 eV the crystal is hyperbolic: ε₁ is negative for one polarisation and positive for another, and in both larger in size than ε₂. The loss matters least at 1.32 eV, where ε is −23 + 16i along a, −29 + 14i along b and 18 + 16i along c. Its lower end is set by the positive ε₁, and just beyond it ε is 14 + 14i along c. Its upper end is set by the positive ε₁, and just beyond it ε is 20 + 21i along c.", "The remaining notes are on the crystal's structure and ground state.", "The crystal lies 16 meV per atom above another structure of this formula, a measured one (COD 1524375) in space group R-3m."]}, "run_times": {"this_property": ["r²SCAN single point with independent-particle optics (8 atoms, 400 k-points, 200-point k-mesh for the optics, 120 bands, k·p interpolation between the k-points): 89 s on 4 vCPUs (AMD EPYC)."]}}